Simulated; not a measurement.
{"property": "XPS core-level shifts at a defect", "host": "anatase TiO₂", "formula": "TiO2", "space_group": "I4_1/amd", "defect": "F on a site of O", "symbol": "F_O(+1)", "charge": 1, "series": ["Core-level shifts of the host's atoms around a guest on a site of O in anatase TiO₂"], "method": "Every value is calculated by DFT, and not measured, in the plane-wave PAW program VASP 6.6.1. The cell has 162 sites, on a lattice from r²SCAN in our DFT code, with one mean-value k-point, a cutoff of 410 eV and the PAW files F, O and Ti_sv. The start is the lowest state of this charge in an earlier search of many sites, shapes and spins, in r²SCAN and HSE06. Its relaxation is in the meta-GGA r²SCAN, as a closed shell. That state's bonds, charges and core levels are used to choose at most three atoms, within 5.5 Å of the defect. On that structure, r²SCAN, the screened hybrid HSE06 and the GGA PBEsol give each one's binding energy as the difference of two total energies (ΔSCF), without and with a whole core hole. Its electron leaves the cell, the valence electrons relax, and the atoms and the other core electrons are held. The hole has no spin, and there is no spin–orbit coupling. Such an energy holds a constant of the PAW file, so only its shift is given, from a reference in the same supercell. Our own code aligns each cell with the perfect one by its far atoms' core levels, and takes out the potential of a charged defect's images, as Kumagai and Oba's point charges (Phys. Rev. B 89, 195205) in the crystal's calculated static permittivity. Bader charges are from critic2, with the smooth valence density summed in the whole density's basins, so they can differ from all-electron ones. The warm-ups start from neutral atoms' density, which in a charged cell draws a harmless warning from VASP's mixer (BRMIX).", "definitions": "A positive shift is to a higher binding energy. It's that between two peaks of one sample, with one Fermi level, in the limit of few defects. A defect that moves the Fermi level also moves all the peaks together, which isn't counted. A charged defect's own potential is counted, with no screening by free carriers or by a nearby defect of the other sign. The initial-state part is from the Kohn–Sham core level in the ground state, and the screening part is the rest, which is negative where the electrons screen the hole better than at the reference. The final state is the one that an SCF with a closed shell reached, and there are no satellites, widths or intensities. Few atoms lie beside a dilute defect, so a shift doesn't show that its peak could be seen. A small v is a vacancy.", "lab_check": "This method missed its lab check, whose mark was a mean miss of 25%. On 36 shifts of a host's atom with one or two known bonds changed, r²SCAN's mean miss was 0.63 eV, or 56% of the measured shifts' mean size (59% in HSE06 and 52% in PBEsol). Of the 34 that were measured at 0.3 eV or more, it gave 33 the right sign and 1 almost no shift, but it gave the smaller shift of Si–H in silicon the wrong sign. All are lines of O, C, Si, Ge or As, so no metal's line was checked, and none was measured at a lone defect in a bulk crystal. They are of the same bond at a surface, at an interface or in a film, where its strain, screening and charge differ. Our shift was too large in 13 of the 14 where our defect was charged (mostly O–H), and too small in 15 of the 22 where it was neutral. On 6 shifts between two forms of a guest, mostly in heavily doped or implanted samples, r²SCAN's mean miss was 2.55 eV (89%), with every sign right. Most of that miss is from two shifts in SiO₂ between forms of opposite charge, which it made about 2.5 times too large.", "known_error": "In our tests in r²SCAN, a cell about twice as large moved 35 shifts at 16 charged defects by a mean 0.02 eV (1.5% of their mean size) and at most 0.08, and 12 shifts at 6 neutral ones by a mean 0.04 eV (6%) and at most 0.15, at a deep defect in silicon. A cutoff of 600 eV with harder PAW files for the light elements moved 20 shifts by a mean 0.01 eV (0.7%). Like atoms' core levels in the perfect cells differ by up to 0.04 eV, and mostly by under 0.01, so a shift of under 0.1 eV means little. Searching 61 defects again, with three times the random moves, found a lower state at 7 of their 183 stable charges (4%).", "notes": ["F's own line isn't given, as this defect is the reference for F's other forms in this crystal."], "lines": [{"line": "Ti 2p", "atom": "Ti4", "which": "the Ti whose bonds the defect changes most, or one of several such, which is on or near a site of its own, 2.2 Å from the nearest part of the defect", "neighbours_in_r²SCAN": "5 O at 1.87 to 1.94 Å and 1 F at 2.20 Å", "Bader_charge_in_r²SCAN_e": 2.32, "against": "the line of Ti in the perfect crystal", "shift_eV": {"r²SCAN": 0.19, "HSE06": 0.19, "PBEsol": 0.17}, "agreement_between_methods": "The three methods agree on the sign. They span 0.02 eV, or 11% of their mean size.", "parts_in_r²SCAN_eV": {"initial_state": 0.16, "screening": 0.03}, "alignment_and_images_included_in_r²SCAN_eV": 0.05, "reference_sites_in_r²SCAN": [{"neighbours": "6 O at 1.93 to 1.99 Å", "Bader_charge_e": 2.33}]}, {"line": "O 1s", "atom": "O17", "which": "of the O at and around the defect, the one with the largest initial-state shift, which is on or near a site of its own, 3.8 Å from the nearest part of the defect", "neighbours_in_r²SCAN": "3 Ti at 1.82 to 2.03 Å", "Bader_charge_in_r²SCAN_e": -1.14, "against": "the line of O in the perfect crystal", "shift_eV": {"r²SCAN": 0.39, "HSE06": 0.41, "PBEsol": 0.37}, "agreement_between_methods": "The three methods agree on the sign. They span 0.04 eV, or 10% of their mean size.", "parts_in_r²SCAN_eV": {"initial_state": 0.32, "screening": 0.07}, "alignment_and_images_included_in_r²SCAN_eV": 0.05, "reference_sites_in_r²SCAN": [{"neighbours": "3 Ti at 1.93 to 1.99 Å", "Bader_charge_e": -1.16}]}], "structure_in_r²SCAN": {"shape": "One F lies on a 3-fold site of O, with 3 Ti at 2.06 to 2.20 Å and 2 O at 2.46 Å.", "largest_force_eV_per_Å": 0.03, "triplet_above_the_closed_shell_at_this_structure_and_k_point_eV": 2.89, "nearest_and_most_shifted_atoms": {"columns": "atom, x, y and z (Å from the defect's middle), Bader charge (e), and initial-state shift (eV; O 1s and Ti 2p) from its own site in the perfect crystal, or for one of the defect's own atoms from its reference", "rows": ["F1 0.000 0.000 0.000 -0.77 –", "Ti2 2.036 0.004 0.329 +2.33 +0.04", "Ti3 -2.037 0.008 0.326 +2.33 +0.03", "Ti4 0.003 -0.001 -2.204 +2.32 +0.16", "O5 1.849 0.001 -1.625 -1.17 +0.17", "O6 -1.849 0.002 -1.626 -1.17 +0.17", "O7 -1.880 -1.877 0.704 -1.16 +0.08", "O8 1.882 -1.880 0.707 -1.16 +0.07", "O9 -1.880 1.883 0.703 -1.16 +0.07", "O10 1.881 1.881 0.706 -1.16 +0.07", "O11 -1.914 0.002 2.296 -1.16 +0.06", "O12 1.918 0.001 2.298 -1.16 +0.06", "O13 -0.001 -1.897 -2.502 -1.16 +0.09", "O14 -0.002 1.899 -2.501 -1.16 +0.09", "O15 0.004 -1.873 3.104 -1.16 +0.07", "O16 0.001 1.880 3.102 -1.16 +0.06", "O17 3.806 0.000 -0.087 -1.14 +0.32", "O18 -3.807 0.002 -0.089 -1.14 +0.32", "O19 0.003 0.002 -4.075 -1.14 +0.30", "Ti20 -3.784 -0.001 -2.121 +2.33 +0.19", "Ti21 3.787 0.000 -2.121 +2.33 +0.18"]}, "primitive_cell_Å": ["-3.7775 0.0000 0.0000", "0.0000 -3.7775 0.0000", "1.8888 1.8888 4.7904"], "supercell_matrix": [[2, -1, 2], [1, -2, -2], [4, 1, 1]], "nearest_image_Å": 12.8}, "run_times": ["r²SCAN relaxation in VASP, with core levels and a triplet's single point (162 atoms): 660 s on 16 vCPUs (Intel Xeon).", "r²SCAN relaxation of the perfect cell in VASP, with core levels and Bader charges (162 atoms): 393 s on 16 vCPUs (AMD EPYC).", "r²SCAN single point in VASP, and its Bader charges in critic2, 2 runs (162 atoms): 259 to 346 s each on 16 vCPUs (AMD EPYC).", "r²SCAN single points without a core hole and with each, in VASP, from a semilocal warm-up, 3 runs (162 atoms): 614 to 2,473 s each on 16 vCPUs (AMD EPYC, Intel Xeon).", "HSE06 single point without a core hole, in VASP, from a semilocal warm-up, 2 runs (162 atoms): 1,443 to 3,002 s each on 16 vCPUs (Intel Xeon).", "HSE06 single point with a core hole, in VASP, from a semilocal warm-up, 4 runs (162 atoms): 1,610 to 4,375 s each on 16 vCPUs (AMD EPYC, Intel Xeon).", "PBEsol single points without a core hole and with each, in VASP, from a semilocal warm-up, 3 runs (162 atoms): 368 to 944 s each on 16 vCPUs (AMD EPYC).", "PBEsol single point without a core hole, in VASP, from a semilocal warm-up (162 atoms): 159 s on 16 vCPUs (AMD EPYC)."]}